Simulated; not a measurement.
{"formula": "Zr2NbAu", "space_group": "P4/mmm", "property": "plasma frequency and Fermi velocity", "method": {"name": "r²SCAN", "program": "The DFT code and BoltzTraP2 26.3.1", "known_error": "In our tests on 28 metals, its plasma frequencies missed the measured ones by 13% in the median and were mostly too high, most of all in the magnets Fe and FeSn, at 1.7 and 2.6 times the measured."}, "notes": ["BoltzTraP2 interpolated the bands from 594 irreducible k-points. The sums over the Fermi surface are at 300 K, without spin–orbit coupling. The plasma frequency is Drude's, unscreened. All electrons are taken to have one mean free path λ, which isn't calculated. Correlations that make electrons heavier are left out."], "structure": {"cell": {"a": 3.45, "c": 6.71}, "sites": [["Zr", "2g", 0, 0, 0.244], ["Nb", "1c", 0.5, 0.5, 0], ["Au", "1d", 0.5, 0.5, 0.5]], "relaxed_in": "r²SCAN", "starting_structure": "a calculated one from the Alexandria database"}, "values": {"plasma_frequency_eV": 5.12, "rms_fermi_velocity_1e5_m_per_s": 4.63, "resistivity_times_mean_free_path_1e-16_ohm_m2": 9.07, "lowest_plasma_frequency_eV": 4.67, "highest_plasma_frequency_eV": 5.33, "resistivity_times_mean_free_path_along_best_axis_1e-16_ohm_m2": 8.32, "resistivity_times_mean_free_path_along_worst_axis_1e-16_ohm_m2": 11.1}, "ground_state": {"method": "r²SCAN", "program": "dft", "energy_above_hull_meV_per_atom": 40, "magnetic_order": "none"}, "notes_on_the_results": {"notes": ["The plasma frequency is 5.33 eV in the ab plane and 4.67 along c, with a root mean square of 5.12. On their own k-mesh, these sums have 0.93 states per eV and atom at the Fermi level.", "The resistivity times λ is 8.32 × 10⁻¹⁶ Ω m² in the ab plane and 11.1 along c, with a harmonic mean of 9.07."]}, "run_times": {"this_property": ["r²SCAN single point with band energies, 5 runs (4 atoms, 512 k-points): from 5 s (bands at 105 k-points) to 14 s (bands at 594 k-points) on 4 vCPUs (AMD EPYC), summing to 50 s.", "BoltzTraP2, band interpolation and Boltzmann transport, 3 runs (4 atoms, 5 bands): from 5 s (105 irreducible k-points) to 7 s (594 irreducible k-points) on 4 vCPUs (AMD EPYC), summing to 18 s.", "Together these used 4.5 vCPU-minutes."]}}